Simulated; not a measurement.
{"formula": "CaPtInGa", "space_group": "C2/m", "property": "Bader charges", "method": {"name": "r²SCAN, with Bader's analysis of the density", "program": "our DFT code", "known_error": "In our tests on over 100 crystals, our DFT code's and VASP's mean charges of an element differed by 0.01 e in the median, and by about 0.3 e at most, in perchlorates, where our DFT code's match a calculation with all the electrons."}, "notes": ["A Bader charge is not an oxidation state: in a salt it's usually smaller, and in an alloy it also counts how the atoms share the space.", "Our own script averages the atoms' charges, and gives any maximum of the density on a bond between two like atoms of a non-metal or metalloid to those atoms.", "Electrons between the atoms, as in an electride, count as an atom's unless the density has a maximum there.", "The values leave out spin–orbit coupling."], "values": {"mean_charges_e": {"Ca": 1.4, "Pt": -1.58, "In": 0.09, "Ga": 0.09}, "mean_basin_volumes_Å3": {"Ca": 13.8, "Pt": 26.9, "In": 24.2, "Ga": 18.7}}, "structure": {"cell": {"a": 10.39, "b": 4.319, "c": 7.455, "beta": 91.37}, "sites": [["Ca", "4i", 0.0694, 0, 0.2733], ["Pt", "4i", 0.2131, 0, 0.7262], ["In", "4i", 0.3556, 0, 0.0503], ["Ga", "4i", 0.3532, 0, 0.4437]], "relaxed_in": "r²SCAN", "starting_structure": "a calculated one from the Open Quantum Materials Database"}, "ground_state": {"method": "r²SCAN", "program": "our DFT code", "energy_above_hull_meV_per_atom": 0, "magnetic_order": "none"}, "run_times": {"this_property": ["Our DFT code, r²SCAN single point with Bader charges (8 atoms, 540 k-points): 15 s on 16 vCPUs (AMD EPYC)."]}}